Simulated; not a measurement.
{"subject": "Diffusion of one Ni adatom on bare TiC(100)", "series": ["Adatoms on bare TiC(100), in which the adatom changes", "Ni adatoms on bare faces of compounds and semiconductors, in which the substrate changes"], "substrate": "The cell has Ti₃₆C₃₆ and one adatom, in 9.17 × 9.17 Å at 90°, and is 22.0 Å high. The slab was cut from the bulk crystal, with 4 atomic layers. The lowest 2 are held at the bulk's places. Its lattice constants are r²SCAN+rVV10's. The clean slab was relaxed in each semilocal method, also from one random shake, which found nothing lower by over 0.02 eV.", "method": {"r²SCAN+rVV10": "Plane-wave PAW in the DFT code, with a cutoff of 510 eV (the middle of a smooth one), 4 × 4 k-points shifted off Γ, Gaussian smearing of 0.15 eV extrapolated to zero, and a dipole correction. Spin is collinear, with a free moment. Each site and saddle is converged to 0.03 eV/Å on DFT's own forces, and each saddle's DFT curvature along its path is negative or nearly zero, unless a doubt says otherwise. Forces had an SCF tolerance of 1e-6 eV an atom, which is looser than the default. Each energy had the default, and the program's search for lower electronic states.", "rev-vdW-DF2": "Converged in the same way in the same cell, with a cutoff of 420 eV. Its points began at r²SCAN+rVV10's, and it had no search of its own for other sites or paths.", "RPBE": "Converged in the same way in the same cell, with a cutoff of 420 eV. Its points began at r²SCAN+rVV10's, and it had no search of its own for other sites or paths.", "search": "The learned potential PET-OMat-S v1.0.0, corrected to this case's 35 r²SCAN+rVV10 points, proposed the structures. From 6 unlike places it found 2 sites and traced 2 paths between sites. Exchange with the surface's atoms isn't covered. Every energy here is DFT's, but which sites a saddle joins, and the stability of each point in other directions, rest on that corrected potential.", "left_out": "The energies have no zero-point or thermal part, and no spin–orbit coupling. The cell is neutral, and the surface has no defects but those named."}, "known_errors": ["Against 87 measured barriers on flat faces, mostly of metals, r²SCAN+rVV10's median error is 26% (0.08 eV), more often too high than too low, which misses our mark of 20%. Between cases that share an adatom or a substrate and differ by over 0.1 eV, it has the right order in 169 of 186 pairs, with a mean error of 47% of the mean difference. The measurements have errors too, and those of different laboratories sometimes differ severalfold. Only 9 of them aren't on metals (Ge(001), Si(001), TiO2(110), graphene), and there the median error is 31% (0.09 eV), or 26% in PBEsol.", "Against 26 measured adsorption energies of metal atoms, nearly all on metals, r²SCAN+rVV10's median error is 26% (0.53 eV; always guessing the measured median gives 15%), and it binds too strongly in 21. That misses our mark of 10%.", "A harder search from other starts, begun on another potential, was made for 19 random cases of this sort (4 slower ones, on the less symmetric faces above all, had not ended, and may do worse). It changed 1 of 18 barriers by over 0.03 eV (+0.12 eV), and 3 more had a value in only one of the searches. Rearranged structures are only met by chance, and it met one over 0.1 eV below the usual search's lowest in 4 of those cases. In one its lowest site was 0.1 eV (3%) lower.", "Thicker or wider slabs of this sort weren't tried with an adatom."], "meanings": "An adsorption energy is from the clean slab and the free atom, and is negative where the atom binds. A barrier for hopping is the highest saddle on the lowest route that was found from the adatom's lowest site to a copy of it, less that site's energy. A structure counts as rearranged, and not as a site, if an atom of the slab has left its place, or if the adatom lies over 2 Å below where it would touch the slab from above (by covalent radii).", "doubts": ["Some of these results are doubtful; see the notes after them."], "energies_eV": {"barrier for hopping, in the easiest direction": {"r²SCAN+rVV10": 0.156, "rev-vdW-DF2": 0.104, "RPBE": 0.107}, "adsorption energy": {"r²SCAN+rVV10": -3.224, "rev-vdW-DF2": -3.563, "RPBE": -2.819}}, "agreement_between_methods": ["The barrier for hopping spans 0.052 eV among these 3 methods, or 43% of their mean size.", "The adsorption energy spans 0.744 eV among these 3 methods, or 23% of their mean size.", "They agree on the sign of each energy that more than one of them gives."], "rates_per_second": {"about": "At 25, 100, 250 and 400 °C, for crossing one copy of that saddle from the site that its barrier counts from, by transition-state theory with no tunnelling or recrossing. Every method takes r²SCAN+rVV10's prefactors, which treat the adatom alone, on a held slab, as a quantum harmonic oscillator. The prefactors haven't been checked against measurements, and an error of 0.1 eV in a barrier changes a rate 49-fold at 25 °C and 5.6-fold at 400 °C.", "hopping, in the easiest direction": {"prefactor": "4.4e12, 4.4e12, 4.4e12, 4.4e12 (from vibrations of 3.6, 4.7 and 7.1 THz at the site, and 3.3 and 8.5 THz across the saddle)", "note": "The barrier is under 3 kT from 250 °C in rev-vdW-DF2 and RPBE, and from 400 °C in r²SCAN+rVV10. The motion is then no longer by separate hops, and the rate is only a scale.", "r²SCAN+rVV10": "1.0e10, 3.4e10, 1.4e11, 3.0e11", "rev-vdW-DF2": "7.7e10, 1.7e11, 4.4e11, 7.3e11", "RPBE": "6.8e10, 1.6e11, 4.1e11, 6.9e11", "fastest_over_slowest": "7.6, 5, 3.2, 2.5"}}, "routes_in_r²SCAN+rVV10": {"barrier for hopping, in the easiest direction": "Routes of this height span the whole plane. On the corrected potential one of them has 2 moves, of 1.6 and 1.5 Å, and advances by (-3.0, 0.0) Å."}, "sites_and_saddles_in_r²SCAN+rVV10": {"lowest site": {"nearest_neighbours_A": "2 C at 2.00, 2 Ti at 2.32", "height_over_the_clean_slab's_outermost_atom_A": 1.49, "most_displaced_atom_of_the_slab": "C, by 0.17 Å", "adatom's_Bader_charge_e": 0.2, "adatom's_Hirshfeld_moment_muB": 0.46, "cell's_moment_muB": 0.51, "change_in_the_work_function_eV": -0.46, "atoms_around_the_adatom_A": "Ni 0.00 0.00 0.00; C -1.49 0.00 -1.33; C 1.49 0.00 -1.33; Ti 0.00 -1.64 -1.64; Ti 0.00 1.64 -1.64; C -1.53 3.08 -1.51; C -1.53 -3.08 -1.51; C 1.53 -3.08 -1.51; C 1.53 3.08 -1.51; Ti -3.06 -1.54 -1.57; Ti -3.06 1.54 -1.57; Ti 3.06 -1.54 -1.57; Ti 3.06 1.54 -1.57; Ti -1.52 0.00 -3.69; Ti 1.52 0.00 -3.69; C 0.00 -1.53 -3.69; C 0.00 1.53 -3.69"}, "saddle of the hop": {"energy_over_the_lowest_site_eV": 0.156, "nearest_neighbours_A": "1 C at 1.80, 2 Ti at 2.44", "height_over_the_clean_slab's_outermost_atom_A": 1.6, "most_displaced_atom_of_the_slab": "Ti, by 0.07 Å", "adatom's_Bader_charge_e": 0.04, "adatom's_Hirshfeld_moment_muB": 0.0, "change_in_the_work_function_eV": -0.47, "adatom's_rough_share_of_the_motion_along_the_path": 0.89, "atoms_around_the_adatom_A": "Ni 0.00 0.00 0.00; C -0.88 0.00 -1.57; Ti 0.70 -1.59 -1.72; Ti 0.70 1.59 -1.72; C 2.19 0.00 -1.54; Ti -2.40 -1.55 -1.70; Ti -2.40 1.55 -1.70; C -0.85 -3.07 -1.61; C -0.85 3.07 -1.61; Ti -0.85 0.00 -3.79; C 2.21 -3.07 -1.61; C 2.21 3.07 -1.61; C 0.68 -1.53 -3.79; C 0.68 1.53 -3.80"}, "other site 1": {"energy_over_the_lowest_site_eV": 0.093, "nearest_neighbours_A": "1 C at 1.74, 2 Ti at 2.83, 2 Ti at 2.84", "height_over_the_clean_slab's_outermost_atom_A": 1.69, "most_displaced_atom_of_the_slab": "C, by 0.05 Å", "adatom's_Bader_charge_e": -0.03, "adatom's_Hirshfeld_moment_muB": 0.0, "change_in_the_work_function_eV": -0.54, "atoms_around_the_adatom_A": "Ni 0.00 0.00 0.00; C 0.00 -0.01 -1.74; Ti 1.55 1.55 -1.79; Ti -1.56 1.55 -1.79; Ti 1.55 -1.56 -1.79; Ti -1.56 -1.56 -1.79; C 0.00 3.06 -1.69; C 3.06 -0.01 -1.69; C -3.07 -0.01 -1.69; C 0.00 -3.07 -1.69; Ti 0.00 -0.01 -3.88"}}, "clean_surface": {"work_function_eV": {"r²SCAN+rVV10": 4.51, "rev-vdW-DF2": 4.66, "RPBE": 4.27}, "top_layer's_d_band_centre_from_the_Fermi_level_eV": {"r²SCAN+rVV10": {"Ti": 1.91}}}, "free_atom": {"moment_muB": {"r²SCAN+rVV10": 2.0, "rev-vdW-DF2": 2.0, "RPBE": 2.0}}, "notes_on_the_results": {"doubts": ["For the free atom, the program warned in rev-vdW-DF2 of unfinished search."]}, "run_times": ["r²SCAN+rVV10 relaxation of a clean slab (72 atoms): 227 s on 16 vCPUs (AMD EPYC).", "search for sites and paths on the learned potential PET-OMat-S v1.0.0 (73 atoms): 67 s on 8 vCPUs (AMD EPYC).", "r²SCAN+rVV10 single points that steer the search in the DFT code, 2 runs (73 atoms): 17 to 22 s each on one H100.", "search for sites and paths on the learned potential PET-OMat-S v1.0.0, corrected to the DFT points so far, 2 runs (73 atoms): 109 to 167 s each on 8 vCPUs (Intel Xeon).", "r²SCAN+rVV10 points that settle a minimum, and its search for lower states, in the DFT code, 2 runs (73 atoms): 33 to 53 s each on one H100.", "r²SCAN+rVV10 points that settle a saddle, and its search for lower states, in the DFT code, 2 runs (73 atoms): 150 to 161 s each on one H100.", "r²SCAN+rVV10 single point of a clean slab, with the search for lower states, in the DFT code (72 atoms): 407 s on 16 vCPUs (Intel Xeon).", "r²SCAN+rVV10 states of a free atom in the DFT code (1 atoms): 150 s on 8 vCPUs (AMD EPYC).", "r²SCAN+rVV10 single points for the adatom's vibrations in the DFT code, 2 runs (73 atoms): 20 to 43 s each on one H100.", "rev-vdW-DF2 relaxation of a clean slab, 2 runs (72 atoms): 14 to 147 s each on 16 vCPUs (AMD EPYC).", "rev-vdW-DF2 single point of a clean slab, with the search for lower states, in the DFT code (72 atoms): 226 s on 16 vCPUs (Intel Xeon).", "rev-vdW-DF2 states of a free atom in the DFT code (1 atoms): 288 s on 8 vCPUs (AMD EPYC).", "rev-vdW-DF2 points that settle a minimum, and its search for lower states, in the DFT code, 2 runs (73 atoms): 25 to 31 s each on one H100.", "rev-vdW-DF2 points that settle a saddle, and its search for lower states, in the DFT code (73 atoms): 41 s on one H100.", "RPBE relaxation of a clean slab, 2 runs (72 atoms): 15 to 129 s each on 16 vCPUs (AMD EPYC).", "RPBE single point of a clean slab, with the search for lower states, in the DFT code (72 atoms): 181 s on 16 vCPUs (Intel Xeon).", "RPBE states of a free atom in the DFT code (1 atoms): 18 s on 8 vCPUs (AMD EPYC).", "RPBE points that settle a minimum, and its search for lower states, in the DFT code, 2 runs (73 atoms): 29 to 30 s each on one H100.", "RPBE points that settle a saddle, and its search for lower states, in the DFT code (73 atoms): 73 s on one H100."]}